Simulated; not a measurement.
{"formula": "SrCaFe2As2F2", "space_group": "P4mm", "property": "magnetocrystalline anisotropy and orbital moments", "method": {"name": "r²SCAN with spin–orbit coupling, by second variation with a local stand-in for r²SCAN's exchange–correlation kernel in the spins' response", "program": "dft", "known_error": "On insulators with first-row d³ or high-spin d⁵ ions in our tests, it missed the measured anisotropy by up to 0.35 meV per magnetic atom."}, "notes": ["These values belong to the calculated collinear order, which may well not be the real one, and another order would have others.", "The finest k-mesh has 512 points, with 155 empty bands and a smearing of 0.05 eV.", "In the calculated order, spins are opposed in half of the Fe–Fe pairs at 2.81 Å and in all at 3.98 Å. The real crystal's pattern can be another.", "The remaining notes are on the crystal's structure and ground state.", "In square sheets of Fe in tetrahedra, r²SCAN gives moments that are too large, and often a gap. Real crystals with such sheets are mostly metals, with smaller moments or, as in FeSe and LiFeAs, no magnetic order.", "r²SCAN can choose the wrong magnetic order, or give one to a crystal that really has none."], "caution": "Some of these results are doubtful; see the notes after them.", "structure": {"cell": {"a": 3.978, "c": 8.791}, "sites": [["Sr", "1a", 0, 0, 0], ["Ca", "1b", 0.5, 0.5, 0.3082], ["Fe", "2c", 0.5, 0, 0.6487], ["As", "1a", 0, 0, 0.488], ["As", "1b", 0.5, 0.5, 0.811], ["F", "2c", 0.5, 0, 0.1664]], "relaxed_in": "r²SCAN", "starting_structure": "a calculated one from the Open Quantum Materials Database"}, "values": {"anisotropy_constant_MJ_per_m3": null}, "ground_state": {"method": "r²SCAN", "program": "dft", "energy_above_hull_meV_per_atom": 4, "magnetic_order": "antiferromagnetic"}, "notes_on_the_results": {"notes": ["None of the figures below is given as a value, since r²SCAN gives its sheets of Fe a gap and moments that are probably false, and with those it orders FeTe at ten times its measured temperature.", "Spin–orbit coupling is added to the collinear state by second variation. In r²SCAN the spin moments within atomic spheres are Fe ±2.90 μB. Without spin–orbit coupling, and on a rough k-mesh, the gap is about 0.4 eV.", "The easiest direction comes out as [1 −1 0]. Spins along [110] cost 0.091 meV per magnetic atom more, and along c, the hardest, 0.108. The barrier between the first two is K = 0.209 MJ/m³, to within about 0.001 from the k-points and their smearing. In our tests on insulators semilocal functionals have missed by as much as this K, so which direction is easiest is in some doubt. The order has less symmetry than the crystal, and these directions are for one of its domains.", "In meV per magnetic atom, the energy along [110] less that along [1 −1 0] is made of −0.052 from spin–orbit coupling in second variation and +0.143 from the dipolar fields of every atom's moment, an anion's too (without a sample's shape). Half the change in each element's spin–orbit energy is Sr +0.001, Ca +0.000, Fe −0.110, As +0.057, F +0.000. That splits what two elements cause together equally between them, and would add up to the first part if second order were exact.", "Orbital moments within atomic spheres, in second variation, with the spins along [1 −1 0] and then along [110], and positive where parallel to the atom's spin: Fe 0.060 and 0.061 μB.", "The remaining notes are on the crystal's structure and ground state.", "In its magnetic order, a distortion strains the crystal by up to 1.5%, which is averaged out in the structure that is given."]}, "run_times": {"this_property": ["r²SCAN single point with force-theorem magnetic anisotropy, 2 runs (16 atoms, 64 k-points, spin-polarised): 58 s and 3.5 min (512-point k-mesh for the non-self-consistent bands) on 16 vCPUs (AMD EPYC).", "pymatgen, Ewald sums of magnetic dipoles: 1 s on 4 vCPUs (AMD EPYC).", "Together these used 71 vCPU-minutes."]}}